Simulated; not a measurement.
{"formula": "Ni2Pt2Cu3", "space_group": "C2/m", "property": "relaxed structure and formation energy", "method": {"name": "r²SCAN", "program": "dft", "known_error": "On magnetic metals in our tests, it missed measured formation enthalpies by 0.08 eV per atom and volumes by 2% on average. Its competing phases and elements may have used any of our builds. Put on one zero, their energies agreed within 0.13 meV per atom in nine of ten, but about one magnetic run in fifty ended in another state."}, "notes": ["A learned potential took the relaxation's first steps, and DFT finished it. No distortion of lower symmetry was looked for, except any that an order of spins or orbitals brings, so the crystal may be unstable against one.", "The values with spin–orbit coupling rest on a further run, with no atom moved and the spins started along c. All the others leave it out.", "The hull is built from a list of measured and predicted phases of these elements, in the same method. Most of those were relaxed by a learned potential and then loosely by DFT, which in a few left the potential's cell as it was.", "In our tests the cohesive energies of 22 transition metals missed by 0.4 eV per atom on average, and a compound carries its elements' errors in proportion.", "The states at the Fermi level are averaged over about 0.1 eV.", "A label such as Cu1 counts that element's sites, in the structure's order.", "The formation energy is relative to ferromagnetic fcc Ni, fcc Pt and fcc Cu.", "Our list of phases has no other structure of this formula, so none was compared.", "r²SCAN can give a metal moments that are too large, or that the real one lacks, and can choose the wrong order."], "caution": "Some of these results are doubtful; see the notes after them.", "values": {"formation_energy_eV_per_atom": -0.089, "energy_above_hull_meV_per_atom": 46, "cohesive_energy_eV_per_atom": 4.71, "band_gap_eV": 0.0, "states_at_fermi_level_per_eV_per_atom": 0.66, "unenhanced_sommerfeld_coefficient_mJ_per_K2_per_mol_of_atoms": 1.55, "density_g_per_cm3": 13.32, "volume_Å3_per_atom": 12.44, "magnetic_order": "antiferromagnetic", "kind_of_order_is_decided_in_this_method": false, "net_moment_μB_per_formula_unit": 0.0, "formation_energy_with_spin_orbit_eV_per_atom": -0.084, "band_gap_with_spin_orbit_eV": 0.0, "states_at_fermi_level_with_spin_orbit_per_eV_per_atom": 0.71, "dimensions_of_bonding": 3, "is_polar": false, "nearest_neighbours_Å": {"Ni–Ni": 2.55, "Cu–Cu": 2.58, "Pt–Cu": 2.58}, "neighbours": {"Ni": "3 Ni (1 at 2.55 and 2 at 2.58 Å), 5 Pt (1 at 2.59, 2 at 2.60 and 2 at 2.61 Å) and 4 Cu (1 at 2.60, 2 at 2.62 and 1 at 2.65 Å) [cuboctahedron]", "Pt": "6 Cu (3 at 2.58, 1 at 2.59 and 2 at 2.60 Å), 5 Ni (1 at 2.59, 2 at 2.60 and 2 at 2.61 Å) and 1 Pt at 2.67 Å [cuboctahedron]", "Cu1": "6 Cu (4 at 2.58 and 2 at 2.60 Å), 4 Pt at 2.60 Å and 2 Ni at 2.65 Å [cuboctahedron]", "Cu2": "4 Pt (3 at 2.58 and 1 at 2.59 Å), 5 Cu (2 at 2.58, 1 at 2.60 and 2 at 2.62 Å) and 3 Ni (1 at 2.60 and 2 at 2.62 Å) [cuboctahedron]"}, "lowest_mixture_of_other_formulas": [{"formula": "PtCu3", "space_group": "Pm-3m", "share_of_atoms": 0.476, "formation_energy_eV_per_atom": -0.158, "structure_is_from": "the Materials Project"}, {"formula": "Ni3Pt", "space_group": "Pm-3m", "share_of_atoms": 0.381, "formation_energy_eV_per_atom": -0.09, "structure_is_from": "the Materials Project"}, {"formula": "PtCu", "space_group": "R-3m", "share_of_atoms": 0.143, "formation_energy_eV_per_atom": -0.184, "structure_is_from": "the Materials Project"}], "energy_above_that_mixture_meV_per_atom": 46}, "structure": {"cell": {"a": 8.151, "b": 3.669, "c": 5.882, "beta": 98.21}, "sites": [["Ni", "4i", 0.1426, 0, 0.4337], ["Pt", "4i", 0.4257, 0, 0.2821], ["Cu", "2a", 0, 0, 0], ["Cu", "4i", 0.2876, 0, 0.8565]], "relaxed_in": "r²SCAN", "before_relaxation": {"source": "a calculated one from the Alexandria database", "space_group": "C2/m", "cell": {"a": 8.256, "b": 3.702, "c": 5.935, "beta": 98.28}, "sites": [["Ni", "4i", 0.1444, 0, 0.4332], ["Pt", "4i", 0.426, 0, 0.2825], ["Cu", "2a", 0, 0, 0], ["Cu", "4i", 0.2875, 0, 0.8556]]}}, "notes_on_the_results": {"notes": ["The magnetic order is undecided, since the lowest states are too close to rank with confidence."]}, "run_times": {"relaxation_and_ground_state": ["The learned potential PET-OMat, first guess at the structure, which DFT may not use (7 atoms): 8 s on 4 vCPUs (Intel Xeon).", "r²SCAN single point, 2 runs (7 atoms): 13 s (108 k-points, spin-polarised) and 15 s (576 k-points, light settings) on 4 vCPUs (AMD EPYC).", "r²SCAN single point, 18 runs (spin-polarised): from 10 s (7 atoms, 576 k-points, light settings) to 1.8 min (28 atoms, 200 k-points, light settings) on 16 vCPUs, summing to 9.3 min.", "r²SCAN relaxation (7 atoms, 480 k-points, spin-polarised, 5 steps): 23 s on 16 vCPUs (AMD EPYC).", "r²SCAN single point with band energies (14 atoms, 648 k-points, bands at 372 k-points, spin-polarised): 85 s on 16 vCPUs (AMD EPYC).", "r²SCAN single point with density of states (14 atoms, 120 k-points, 960-point k-mesh for the density of states, spin-polarised): 39 s on 16 vCPUs (AMD EPYC).", "r²SCAN+SOC single point with density of states (14 atoms, 120 k-points, 960-point k-mesh for the density of states): 2.2 min on 16 vCPUs (AMD EPYC).", "Together these used 3.8 vCPU-hours."]}}